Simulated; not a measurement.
{"formula": "TaCoRhPd", "space_group": "Pmmm", "property": "relaxed structure and formation energy", "method": {"name": "r²SCAN", "program": "dft", "known_error": "On magnetic metals in our tests, it missed measured formation enthalpies by 0.08 eV per atom and volumes by 2% on average. Its competing phases and elements may have used any of our builds. Put on one zero, their energies agreed within 0.13 meV per atom in nine of ten, but about one magnetic run in fifty ended in another state."}, "notes": ["A learned potential took the relaxation's first steps, and DFT finished it. No distortion of lower symmetry was looked for, except any that an order of spins or orbitals brings, so the crystal may be unstable against one.", "The values with spin–orbit coupling rest on a further run, with no atom moved and the spins started along c. All the others leave it out.", "The hull is built from a list of measured and predicted phases of these elements, in the same method. Most of those were relaxed by a learned potential and then loosely by DFT, which in a few left the potential's cell as it was.", "In our tests the cohesive energies of 22 transition metals missed by 0.4 eV per atom on average, and a compound carries its elements' errors in proportion.", "The states at the Fermi level are averaged over about 0.1 eV.", "Our list of phases has no other structure of this formula, so none was compared.", "r²SCAN puts the magnetic metals Cr, Fe and Co too low in energy beside many of their compounds, so one that has been made can seem unstable, most of all where that element is among its competing phases. In our tests, the formation energies of CoSb, Co₂P, Zr₂Co, HfCo₂, FeGe, FeSi and Cr₃Si lay about 0.1 to 0.2 eV per atom above measured ones, but those of Pt's alloys with Cr or Fe (CrPt₃, FePt, FePt₃ and Fe₃Pt) lay about as far below.", "r²SCAN can give a metal moments that are too large, or that the real one lacks, and can choose the wrong order."], "structure": {"cell": {"a": 3.743, "b": 3.822, "c": 3.918}, "sites": [["Ta", "1a", 0, 0, 0], ["Co", "1d", 0.5, 0, 0.5], ["Rh", "1f", 0.5, 0.5, 0], ["Pd", "1g", 0, 0.5, 0.5]], "relaxed_in": "r²SCAN", "before_relaxation": {"source": "a calculated one from the Alexandria database", "space_group": "Pmmm", "cell": {"a": 3.753, "b": 3.877, "c": 3.914}, "sites": [["Ta", "1a", 0, 0, 0], ["Co", "1d", 0.5, 0, 0.5], ["Rh", "1f", 0.5, 0.5, 0], ["Pd", "1g", 0, 0.5, 0.5]]}}, "values": {"formation_energy_eV_per_atom": -0.365, "energy_above_hull_meV_per_atom": 50, "cohesive_energy_eV_per_atom": 5.92, "band_gap_eV": 0.0, "states_at_fermi_level_per_eV_per_atom": 0.36, "unenhanced_sommerfeld_coefficient_mJ_per_K2_per_mol_of_atoms": 0.84, "density_g_per_cm3": 13.31, "volume_Å3_per_atom": 14.01, "magnetic_order": "antiferromagnetic", "kind_of_order_is_decided_in_this_method": true, "net_moment_μB_per_formula_unit": 0.0, "formation_energy_with_spin_orbit_eV_per_atom": -0.367, "band_gap_with_spin_orbit_eV": 0.0, "states_at_fermi_level_with_spin_orbit_per_eV_per_atom": 0.36, "dimensions_of_bonding": 3, "is_polar": false, "nearest_neighbours_Å": {"Co–Pd": 2.67, "Ta–Rh": 2.67}, "neighbours": {"Ta": "4 Rh at 2.67 Å, 4 Co at 2.71 Å and 4 Pd at 2.74 Å [cuboctahedron]", "Co": "4 Pd at 2.67 Å, 4 Ta at 2.71 Å and 4 Rh at 2.74 Å [cuboctahedron]", "Rh": "4 Ta at 2.67 Å, 4 Pd at 2.71 Å and 4 Co at 2.74 Å [cuboctahedron]", "Pd": "4 Co at 2.67 Å, 4 Rh at 2.71 Å and 4 Ta at 2.74 Å [cuboctahedron]"}, "shortest_distances_of_other_pairs_Å": {"Ta–Ta": 3.74, "Co–Co": 3.74, "Rh–Rh": 3.74, "Pd–Pd": 3.74}, "lowest_mixture_of_other_formulas": [{"formula": "TaRh2", "space_group": "I4_1/amd", "share_of_atoms": 0.375, "formation_energy_eV_per_atom": -0.633, "structure_is_from": "our own calculations"}, {"formula": "TaPd3", "space_group": "I4/mmm", "share_of_atoms": 0.333, "formation_energy_eV_per_atom": -0.481, "structure_is_from": "the Materials Project"}, {"formula": "Co", "share_of_atoms": 0.208}, {"formula": "TaCo", "space_group": "Pm-3m", "share_of_atoms": 0.083, "formation_energy_eV_per_atom": -0.207, "structure_is_from": "the Materials Project"}], "energy_above_that_mixture_meV_per_atom": 50}, "notes_on_the_results": {"notes": ["The formation energy is relative to bcc Ta, ferromagnetic fcc Co (lower in r²SCAN than its usual form), fcc Rh and fcc Pd (ferromagnetic in r²SCAN, unlike the real metal; the moments lower that metal by about 10 meV per Pd atom)."]}, "run_times": {"relaxation_and_ground_state": ["The learned potential PET-OMat, first guess at the structure, which DFT may not use (4 atoms): 10 s on 4 vCPUs (AMD EPYC).", "r²SCAN single point, 16 runs: from 8 s (4 atoms, 588 k-points, light settings) to 20 s (8 atoms, 294 k-points, spin-polarised, light settings) on 4 vCPUs (Intel Xeon), summing to 3.7 min.", "r²SCAN single point, 2 runs (spin-polarised): 13 s (16 atoms, 160 k-points, light settings) and 20 s (8 atoms, 1,872 k-points) on 16 vCPUs (AMD EPYC).", "r²SCAN relaxation, 5 runs (spin-polarised): from 12 s (4 atoms, 640 k-points, 4 steps) to 38 s (8 atoms, 1,872 k-points, 4 steps) on 16 vCPUs (AMD EPYC), summing to 1.7 min.", "r²SCAN single point with band energies (8 atoms, 1,872 k-points, bands at 304 k-points, spin-polarised): 28 s on 16 vCPUs (AMD EPYC).", "r²SCAN single point with density of states (8 atoms, 160 k-points, 1,280-point k-mesh for the density of states, spin-polarised): 12 s on 16 vCPUs (AMD EPYC).", "r²SCAN+SOC single point with density of states (8 atoms, 160 k-points, 1,280-point k-mesh for the density of states): 34 s on 16 vCPUs (AMD EPYC).", "Together these used 71 vCPU-minutes."]}}